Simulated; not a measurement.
{"formula": "CuInSiSe4", "space_group": "I-4", "property": "spin–orbit splittings at the band edges", "method": {"name": "r²SCAN with spin–orbit coupling", "program": "dft", "known_error": "In our tests on 11 semiconductors with no atom heavier than tellurium, r²SCAN's split-off energies were typically 5% under the measured ones (in Carrier and Wei, arXiv:cond-mat/0403409), while its gaps are usually too narrow, and its spin splittings have had only one test against measurement (Sakano et al., arXiv:1205.3005)."}, "notes": ["The bands, and so the gap, were made self-consistent with spin–orbit coupling, with no atom moved.", "The remaining notes are on the crystal's structure and ground state.", "r²SCAN+rVV10 puts Cu's and Ag's filled d levels too high, so such a compound's gap is typically 0.6 to 1.1 eV too narrow, and can close."], "structure": {"cell": {"a": 5.78, "c": 10.32}, "sites": [["Cu", "2a", 0, 0, 0], ["In", "2b", 0, 0, 0.5], ["Si", "2c", 0, 0.5, 0.25], ["Se", "8g", 0.2279, 0.2422, 0.1402]], "relaxed_in": "r²SCAN+rVV10", "starting_structure": "a calculated one, made by putting other elements into a structure from the Materials Project or the Crystallography Open Database and relaxing it with the learned potential PET-OMat"}, "values": {"r²SCAN_gap_without_the_coupling_eV": 1.47, "r²SCAN_gap_with_the_coupling_eV": 1.42, "valence_top_at": "Γ", "conduction_bottom_at": "Γ", "valence_spin_splitting_meV": 0, "valence_spin_splitting_coefficient_α_eV_Å": 0.15, "conduction_spin_splitting_meV": 0, "conduction_spin_splitting_coefficient_α_eV_Å": "under 0.05"}, "ground_state": {"method": "r²SCAN+rVV10", "program": "dft", "energy_above_hull_meV_per_atom": 0, "magnetic_order": "none"}, "notes_on_the_results": {"notes": ["Without the coupling, neither edge is a threefold level that lies clear of the other bands, so no split-off energy is given.", "Spins at the valence edge: the band's two branches lie within 1 meV of each other. Near Γ they part by 2αk, with a linear coefficient α of 0.15 eV Å across [0 0 1] and next to nothing along it. The two branches carry next to no spin.", "Spins at the conduction edge: the band's two branches lie within 1 meV of each other. Near Γ they have no splitting that is linear in k, or one with a coefficient under 0.05 eV Å. The fit gives about 0.012, which is too small to be resolved here."]}, "run_times": {"this_property": ["r²SCAN single point, 2 runs (7 atoms): 7 s (4×4×4 k-mesh) and 16 s (245 k-points) on 4 vCPUs (AMD EPYC).", "r²SCAN single point with band energies, 2 runs (7 atoms, 4×4×4 k-mesh): 8 s (bands at 3 k-points) and 15 s (bands at 62 k-points) on 4 vCPUs (AMD EPYC).", "r²SCAN+SOC single point with band energies (7 atoms, 4×4×4 k-mesh, with a search for the band edges over many further k-points): 19 s on 16 vCPUs (AMD EPYC).", "Together these used 8.1 vCPU-minutes."]}}